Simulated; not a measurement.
{"formula": "Cs2CuVSe4", "space_group": "Fddd", "property": "band gap", "method": {"name": "HSE06, without phonons or spin–orbit coupling, but for the values that name the coupling", "program": "dft", "known_error": "In our tests on nine compounds of Cu with an early transition metal, HSE06 was usually too wide, by 0.3 eV on average, and in two such oxides of Ag it was within 0.25."}, "notes": ["HSE06's band edges were sought on its k-mesh, at points where the ground state's bands lie at or near their edges, and where its own levels pointed to a narrower gap. So a place that symmetry doesn't fix is usually taken from those bands, and is only rough.", "Coordinates of k are in the reciprocal axes of the conventional cell."], "structure": {"origin_choice": 2, "cell": {"a": 5.646, "b": 14.346, "c": 24.872}, "sites": [["Cs", "16g", 0.125, 0.125, 0.4455], ["Cu", "8a", 0.125, 0.125, 0.125], ["V", "8b", 0.125, 0.125, 0.625], ["Se", "32h", 0.1097, 0.2828, 0.9284]], "relaxed_in": "r²SCAN+rVV10", "starting_structure": "a calculated one, made by putting other elements into a structure from the Materials Project or the Crystallography Open Database and relaxing it with the learned potential PET-OMat"}, "values": {"band_gap_eV": 1.97, "gap_type": "indirect", "valence_top_at": "near k = (0.57, 0.08, 0.08)", "conduction_bottom_at": "Γ", "least_direct_gap_eV": 2.32, "least_direct_gap_at": "near k = (0.6, 0, 0)", "band_gap_with_spin_orbit_eV": 1.95}, "ground_state": {"method": "r²SCAN+rVV10", "program": "dft", "energy_above_hull_meV_per_atom": 0, "band_gap_eV": 1.2, "magnetic_order": "none"}, "notes_on_the_results": {"notes": ["The gap with spin–orbit coupling is HSE06's, less the 0.02 eV that the coupling takes from the gap in r²SCAN on this structure."]}, "run_times": {"this_property": ["HSE06 single point with band energies (16 atoms, 40 k-points, bands at 1 k-point): 28 s on 32 vCPUs (AMD EPYC).", "r²SCAN single point, 2 runs (16 atoms): 22 s (20 k-points) and 53 s (80 k-points) on 4 vCPUs (Intel Xeon).", "r²SCAN single point with band energies (16 atoms, 20 k-points, bands at 45 k-points): 12 s on 16 vCPUs (Intel Xeon).", "r²SCAN single point with band energies (16 atoms, 20 k-points, bands at 12 k-points): 30 s on 4 vCPUs (Intel Xeon).", "r²SCAN+SOC single point with band energies (16 atoms, 20 k-points, with a search for the band edges over many further k-points): 24 s on 16 vCPUs (AMD EPYC).", "Together these used 32 vCPU-minutes.", "Of these, the runs added for a study of the band edges with spin–orbit coupling (methods run: r²SCAN, r²SCAN+SOC) used 17 vCPU-minutes.", "A calculation may also rest on runs that weren't added for it."]}}